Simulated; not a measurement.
{"material": "amorphous Si₆₁Al₃₉ oxynitride with 17% N", "nominal_atomic_percent": {"Al": 14.64, "N": 10.62, "O": 51.84, "Si": 22.9}, "how_its_cells_were_made": "The learned potential PET-MAD-S 1.6 cooled 6 melts of about 100 atoms (starting temperature 3800 to 4400 K) at 83 to 97 K/ps, with its pressure corrected to DFT's, to 45% of their starting temperature, and then to 300 K in a few ps. VASP, in r²SCAN+rVV10 without spin, then relaxed each glass's atoms and volume at 0 K. Springs kept the hot anions from pairing. So fast a quench leaves more disorder than a real glass has, and the composition may really crystallise or unmix.", "cell": "Number 1 of 6. One cell's values scatter about the glass's.", "atoms_in_the_cell": {"Al": 15, "N": 11, "O": 52, "Si": 23}, "structure": {"method": "A learned potential's quench, last relaxed in r²SCAN+rVV10 by our DFT code.", "cubic_cell_side_angstrom": 11.119, "positions_angstrom": {"Al": [[0.33, 8.12, 3.96], [6.18, 2.74, 1.57], [0.06, 7.52, 7.9], [5.04, 4.25, 7.69], [10.74, 0.52, 1.88], [10.02, 10.6, 7.64], [7.34, 6.12, 8.49], [1.54, 4.09, 10.26], [8.6, 7.12, 11.07], [4.9, 5.88, 10.74], [4.61, 3.49, 4.47], [3.48, 0.54, 3.98], [5.0, 9.86, 5.67], [10.73, 8.84, 1.41], [8.57, 0.22, 5.62]], "N": [[2.84, 2.7, 10.09], [8.54, 2.93, 9.61], [10.38, 0.31, 6.06], [7.66, 8.77, 10.63], [0.86, 9.23, 5.28], [0.39, 2.76, 9.51], [10.95, 9.27, 8.46], [4.53, 0.33, 6.66], [9.19, 10.41, 1.38], [1.74, 7.31, 7.2], [8.07, 10.77, 3.98]], "O": [[7.65, 0.37, 10.38], [3.19, 9.1, 1.04], [2.61, 10.75, 2.87], [6.14, 6.44, 3.36], [10.48, 4.33, 2.83], [1.19, 4.26, 0.83], [5.25, 3.07, 6.13], [3.63, 5.16, 7.28], [6.45, 8.96, 5.82], [6.52, 1.31, 2.54], [4.85, 9.18, 10.38], [9.85, 4.42, 0.32], [6.87, 1.13, 5.49], [1.09, 4.72, 6.64], [7.49, 8.52, 2.66], [9.97, 3.44, 7.41], [2.19, 8.88, 9.8], [7.35, 3.73, 0.75], [6.61, 4.9, 7.62], [3.58, 8.88, 5.64], [5.28, 2.23, 0.12], [8.41, 10.1, 7.01], [0.18, 6.47, 4.19], [0.05, 0.2, 3.53], [10.0, 8.82, 3.14], [4.03, 5.08, 4.02], [3.53, 6.89, 10.62], [6.26, 9.35, 8.35], [2.23, 10.08, 7.47], [10.17, 7.72, 0.29], [2.11, 0.42, 5.34], [8.3, 5.67, 9.95], [4.86, 5.44, 1.28], [10.22, 6.13, 7.6], [6.06, 6.93, 9.66], [8.77, 6.3, 3.56], [9.5, 0.98, 8.6], [2.21, 1.61, 7.67], [1.16, 8.39, 2.4], [7.66, 6.43, 1.19], [4.87, 4.45, 9.73], [0.67, 10.34, 1.09], [3.75, 2.16, 3.93], [5.79, 3.76, 3.02], [7.95, 7.54, 7.67], [6.98, 1.26, 7.91], [4.95, 2.47, 8.4], [10.69, 2.14, 1.4], [5.13, 10.8, 4.11], [1.34, 0.23, 9.6], [1.65, 5.41, 9.11], [9.82, 4.71, 5.33]], "Si": [[5.64, 1.64, 6.95], [2.14, 8.67, 6.28], [4.49, 2.86, 10.0], [10.05, 2.66, 8.79], [10.9, 3.75, 1.38], [7.53, 6.88, 2.71], [10.1, 5.44, 3.93], [7.28, 8.89, 7.16], [10.59, 4.78, 6.74], [1.73, 1.79, 9.25], [1.33, 9.89, 8.94], [6.19, 8.58, 9.76], [8.18, 10.22, 0.06], [2.01, 9.7, 1.89], [2.86, 0.44, 6.84], [7.94, 1.43, 9.17], [6.59, 0.5, 3.91], [5.12, 5.3, 2.85], [2.14, 5.62, 7.57], [0.47, 10.92, 5.02], [3.44, 8.45, 10.72], [8.41, 4.17, 10.79], [8.6, 9.64, 2.9]]}}, "density": {"method": "The volume that VASP's r²SCAN+rVV10 gave after the learned potential's quench.", "known_error": "It was 4% from the measured density (root mean square) in 45 oxide glasses and dense films.", "g_per_cm3": 2.46}, "thermal_conductivity": {"method": "Calculated by the harmonic theory of Allen and Feldman, in r²SCAN+rVV10 without spin, by our plane-wave PAW DFT code. That relaxed the cell's atoms again at its volume, to 0.003 eV/Å, and found its force constants by perturbation theory, at 500 eV and Γ. They were interpolated to 4×4×4 wavevectors, with the long-ranged forces of the Born charges. A mode's diffusivity sums its couplings to the others by the heat flux, and we gave that sum's delta function a Gaussian's standard deviation of 1.5 meV, which is four spacings of the lower half of the modes. The modes have Bose–Einstein statistics, and the structure is frozen at every temperature. Anharmonicity, the long free paths of sound waves, any electrons' heat and a film's interfaces are left out.", "known_error": "It usually reads low, and it failed its check on films. For about 55 bulk oxide glasses at room temperature, it gave a median 0.8 of the measured value, and 0.65 to 1.1 for eight in ten. About a quarter of those were measured as diffusivities, which we multiplied by our own heat capacities. For 19 oxide and nitride films the median was 0.8 too, but that range was 0.5 to 1.6, and it predicted the changes between one laboratory's films no better than assuming none. In–Zn and In–Ga–Zn oxides read 0.45 to 0.75, and no oxide of Hf or Zr could be checked. Other temperatures are nearly unchecked, and the cold values can be much lower still, as Si₃N₄'s was at 100 K.", "at_300_k_w_per_m_k": 0.99, "along_x_y_and_z_at_300_k_w_per_m_k": [0.932, 1.07, 0.968], "by_temperature_w_per_m_k": {"100 K": 0.454, "150 K": 0.66, "200 K": 0.806, "250 K": 0.911, "300 K": 0.99, "400 K": 1.09, "500 K": 1.16, "600 K": 1.2}}, "dielectric_response": {"method": "Perturbation theory in r²SCAN+rVV10 by our DFT code, on a shifted 2×2×2 mesh, with the ions' part from the harmonic modes at Γ. One soft mode can dominate that part in a cell.", "known_error": "These weren't themselves checked against measurements. In 356 oxide cells both constants were a median 2% above those of a method in VASP, whose static constant erred by about 25% against measured oxides. That one was 1.6 to 1.8 times too high for five of nine films with much La or Zr, and only 0.4 to 0.6 of the four highest measured constants, those of Nb₂O₅, SrTa₂O₆, LaLuO₃ and a bismuth borate.", "electronic_dielectric_constant": 2.54, "static_dielectric_constant": 5.48, "mean_born_charges_e": {"Al": 2.63, "N": -2.03, "O": -1.72, "Si": 3.14}}, "run_times": ["r²SCAN+rVV10 relaxation, perturbation theory with a field and Allen–Feldman sums in our DFT code (101 atoms): 370 s on 16 vCPUs (AMD EPYC)."]}